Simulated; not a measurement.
{"formula": "Mn2OF2", "space_group": "P1", "property": "magnetic ground state among collinear orders", "method": {"name": "r²SCAN+U (U = 1.7 eV on Mn)", "program": "dft", "known_error": "On oxides and halides with a U in our tests, it told rightly whether a magnet has a net moment or is an antiferromagnet in 158 of 184, missed measured ordered moments by 0.3 μB on average, and gave an order to 10 of 11 that really have none. Its competing phases and elements may have used any of our builds. Put on one zero, their energies agreed within 0.13 meV per atom in nine of ten, but about one magnetic run in fifty ended in another state."}, "notes": ["The moments are spins alone, and a site's is that within a sphere whose radius is about 0.4 of its atom's shortest bond.", "A label such as Mn1 counts that element's sites, in the structure's order.", "In our tests on five chlorides and bromides, the gap in r²SCAN with a U was up to 1.5 eV too narrow. We have tested no fluoride, whose gap may be several eV too narrow."], "caution": "Some of these results are doubtful; see the notes after them.", "structure": {"cell": {"a": 8.673, "b": 8.735, "c": 8.762, "alpha": 109.5, "beta": 109.48, "gamma": 109.15}, "sites": [["Mn", "1a", 0, 0, 0], ["Mn", "1a", 0, 0.247, 0.7869], ["Mn", "1a", 0.0027, 0.7388, 0.2729], ["Mn", "1a", 0.0509, 0.4842, 0.5818], ["Mn", "1a", 0.2383, 0.7013, 0.0044], ["Mn", "1a", 0.2419, 0.4094, 0.2236], ["Mn", "1a", 0.298, 0.9558, 0.7707], ["Mn", "1a", 0.3095, 0.2619, 0.5198], ["Mn", "1a", 0.4706, 0.9525, 0.4599], ["Mn", "1a", 0.4816, 0.183, 0.2309], ["Mn", "1a", 0.5035, 0.7036, 0.7775], ["Mn", "1a", 0.5546, 0.4703, 0.0349], ["Mn", "1a", 0.7404, 0.1975, 0.0222], ["Mn", "1a", 0.7425, 0.9793, 0.2888], ["Mn", "1a", 0.7655, 0.5045, 0.7936], ["Mn", "1a", 0.7942, 0.7525, 0.5042], ["O", "1a", 0.248, 0.1767, 0.2475], ["O", "1a", 0.2924, 0.7376, 0.8055], ["O", "1a", 0.476, 0.9378, 0.2251], ["O", "1a", 0.5003, 0.2052, 0.0059], ["O", "1a", 0.5157, 0.4773, 0.7889], ["O", "1a", 0.766, 0.7469, 0.2582], ["O", "1a", 0.9701, 0.2237, -0.0007], ["O", "1a", 0.9789, 0.4685, 0.7772], ["F", "1a", -0.0049, 0.6647, 0.485], ["F", "1a", 0.0202, 0.7822, 0.0515], ["F", "1a", 0.0534, 0.2031, 0.5404], ["F", "1a", 0.0643, 0.9917, 0.7656], ["F", "1a", 0.2298, 0.6741, 0.2802], ["F", "1a", 0.2501, 0.9935, 0.5177], ["F", "1a", 0.2559, 0.4911, 0.4866], ["F", "1a", 0.2986, 0.4649, 0.0116], ["F", "1a", 0.5294, 0.941, 0.7109], ["F", "1a", 0.5448, 0.4968, 0.3404], ["F", "1a", 0.5735, 0.2408, 0.5403], ["F", "1a", 0.7479, 0.9431, 0.037], ["F", "1a", 0.7505, 0.9917, 0.5587], ["F", "1a", 0.7584, 0.7343, 0.7299], ["F", "1a", 0.8052, 0.261, 0.3157], ["F", "1a", 0.8191, 0.4648, 0.0391]], "relaxed_in": "r²SCAN+U (U = 1.7 eV on Mn)", "starting_structure": "a calculated one from the Materials Project"}, "values": {"magnetic_order": "ferrimagnetic", "kind_of_order_is_decided_in_this_method": true, "net_moment_μB_per_formula_unit": 0.0, "site_moments_μB": {"Mn1": 4.12, "Mn2": -4.1, "Mn3": -4.15, "Mn4": 4.11, "Mn5": 4.07, "Mn6": -4.17, "Mn7": -4.07, "Mn8": 4.14, "Mn9": 4.13, "Mn10": -4.12, "Mn11": -4.1, "Mn12": 4.17, "Mn13": 4.08, "Mn14": -4.12, "Mn15": -4.09, "Mn16": 4.18}, "list_of_orders": [{"order": "spins opposed in none of the Mn1–Mn6 pairs at 3.00 Å, all of the Mn4–Mn5 pairs at 3.07 Å, none of the Mn16–Mn3 pairs at 3.16 Å, none of the Mn13–Mn7 pairs at 3.19 Å, none of the Mn13–Mn3 pairs at 3.89 Å, none of the Mn15–Mn9 pairs at 3.97 Å and none of the Mn16–Mn6 pairs at 3.97 Å", "energy_meV_per_magnetic_atom": -36}, {"order": "the ground state's order (spins opposed in all of the Mn1–Mn6 pairs at 3.00 Å, none of the Mn4–Mn5 pairs at 3.07 Å, all of the Mn16–Mn3 pairs at 3.16 Å, all of the Mn13–Mn7 pairs at 3.19 Å, all of the Mn13–Mn3 pairs at 3.89 Å, all of the Mn15–Mn9 pairs at 3.97 Å and all of the Mn16–Mn6 pairs at 3.97 Å)", "energy_meV_per_magnetic_atom": -35}, {"order": "spins opposed in all of the Mn1–Mn6 pairs at 3.00 Å, none of the Mn4–Mn5 pairs at 3.07 Å, none of the Mn16–Mn3 pairs at 3.16 Å, none of the Mn13–Mn7 pairs at 3.19 Å, none of the Mn13–Mn3 pairs at 3.89 Å, none of the Mn15–Mn9 pairs at 3.97 Å and none of the Mn16–Mn6 pairs at 3.97 Å", "energy_meV_per_magnetic_atom": -34}, {"order": "parallel spins", "energy_meV_per_magnetic_atom": 0}]}, "ground_state": {"method": "r²SCAN+U", "program": "dft", "energy_above_hull_meV_per_atom": 50}, "notes_on_the_results": {"notes": ["By their coarse meshes of k-points, the list's energies can be several meV off.", "Its opposed Mn moments are equal, as in an antiferromagnet, and it counts as ferrimagnetic only because no symmetry relates their sites. Spins are opposed in all of the Mn1–Mn6 pairs at 2.95 Å and in none of the Mn4–Mn5 pairs at 3.04 Å.", "No state is clearly lower than this one, of those found from 49 collinear starts. The list's distances and energies, per Mn, are from rougher runs with fewer k-points, on the structure relaxed from parallel spins. With the two compared states relaxed and with the full k-points, this state lies 38 meV per Mn below parallel spins. The list leaves out further states, from −34 up."]}}